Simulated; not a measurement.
{"formula": "In5Sn2Bi4", "space_group": "P2/m", "property": "Mössbauer parameters", "of": {"nucleus": "119Sn"}, "method": {"name": "r²SCAN+rVV10", "program": "dft", "known_error": "In our tests its isomer shifts missed 27 measured ones by 0.12 mm/s on average, and its splittings were typically a quarter off, and too large for tin(II)."}, "notes": ["The parameters are for atoms at rest. Velocities are for the γ ray of 23.87 keV. The splitting has the sign of eQVzz, for the excited level's tabulated quadrupole moment Q of −132 mb (Stone, IAEA, INDC(NDS)-0833, 2021).", "The isomer shift is against CaSnO₃ or SnO₂, from the density at the nucleus by a straight line that is fitted to the measured shifts of 27 sites. How well it ranks similar crystals hasn't been tested.", "Spin–orbit coupling is left out, which can move the gradients at and beside In, Sn and Bi. In our tests it moved some heavy elements' by next to nothing, and Bi's in Bi₂Se₃ by over half."], "caution": "The crystal's structure or ground state is in some doubt; see the notes after the results.", "values": {"sites": {"Sn": {"isomer_shift_mm_per_s": 2.52, "quadrupole_splitting_mm_per_s": 0.66, "Vzz_1e21_V_per_m2": -7.94, "asymmetry": 0.13, "Vzz_axis": "towards a neighbouring In"}}}, "structure": {"cell": {"a": 8.941, "b": 3.288, "c": 11.227, "beta": 93.04}, "sites": [["In", "1a", 0, 0, 0], ["In", "2m", 0.094, 0, 0.2553], ["In", "2m", 0.3719, 0, 0.7781], ["Sn", "2m", 0.3903, 0, 0.3913], ["Bi", "2n", 0.1372, 0.5, 0.5988], ["Bi", "2n", 0.3209, 0.5, 0.0111]], "relaxed_in": "r²SCAN+rVV10", "starting_structure": "a calculated one from the Alexandria database"}, "ground_state": {"method": "r²SCAN+rVV10", "program": "dft", "energy_above_hull_meV_per_atom": 112, "magnetic_order": "none"}, "notes_on_the_results": {"notes": ["By Löwdin's projections, Sn's valence shell holds 1.53 s and 2.46 p electrons, of which the p orbital along the axis of Vzz holds 0.87 electrons, and the two across it 0.80 each on average. These counts move charge from anions to cations, so they compare only between sites with like neighbours, and to about 0.03 electron. In our tests an imbalance of under 0.2 electron followed the gradient poorly. In a few test crystals an s electron was worth about +3.6 mm/s of shift, and a p electron −0.4.", "The remaining notes are on the crystal's structure and ground state.", "The crystal's relaxation moved far from the starting structure."]}, "run_times": {"this_property": ["r²SCAN+rVV10 single point with electric field gradients, 2 runs (11 atoms): 17 s (300 k-points) and 24 s (560 k-points) on 16 vCPUs (AMD EPYC).", "r²SCAN+rVV10 single point (11 atoms, 300 k-points): 22 s on 16 vCPUs (AMD EPYC).", "Together these used 17 vCPU-minutes."]}}